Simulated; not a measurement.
{"formula": "Ag2MgSnS4", "space_group": "I-4", "property": "elastic stiffness", "method": {"name": "r²SCAN, from the stresses under strains of about 1% with the atoms relaxed, at 0 K", "program": "dft", "known_error": "In our tests of r²SCAN on semiconductors and insulators without moments, the bulk modulus was typically 6% from the measured one (167 crystals), and the shear modulus 4%, mostly too high (57)."}, "notes": ["The constants are the independent ones, in Voigt's notation, with x along a and y in the plane of a and b.", "The first three moduli are a polycrystal's, as Hill's means of Reuss's and Voigt's bounds, and they give the sound speeds and the Debye temperature. The hydrostatic bulk modulus is a single crystal's, in the limit of zero pressure. The minimum conductivity is Cahill's estimate of what vibrations alone would carry in the same solid fully disordered, at high temperature, and isn't the crystal's.", "An elastically stable crystal can still have unstable vibrations.", "The values leave out spin–orbit coupling.", "The remaining notes are on the crystal's structure and ground state.", "r²SCAN puts Cu's and Ag's filled d levels too high, so such a compound's gap is typically 0.6 to 1.1 eV too narrow, and can close."], "structure": {"cell": {"a": 5.84, "c": 11.212}, "sites": [["Ag", "2a", 0, 0, 0], ["Ag", "2c", 0, 0.5, 0.25], ["Mg", "2b", 0, 0, 0.5], ["Sn", "2d", 0, 0.5, 0.75], ["S", "8g", 0.2305, 0.254, 0.6254]], "relaxed_in": "r²SCAN", "starting_structure": "a calculated one from the Alexandria database"}, "values": {"bulk_modulus_GPa": 56.6, "shear_modulus_GPa": 14.7, "young_modulus_GPa": 40.7, "poisson_ratio": 0.38, "elastically_stable": true, "elastic_constants_GPa": {"C11": 68.6, "C12": 51.3, "C13": 50.7, "C33": 67.0, "C44": 20.1, "C66": 23.5, "C16": -0.2}, "density_g_per_cm3": 4.23, "hydrostatic_bulk_modulus_GPa": 56.6, "bulk_modulus_bounds_GPa": [56.6, 56.6], "shear_modulus_bounds_GPa": [13.3, 16.2], "universal_anisotropy_index": 1.1, "bulk_over_shear_modulus": 3.84, "young_moduli_along_x_y_z_GPa": [24.7, 24.7, 24.1], "linear_compressibilities_along_x_y_z_per_TPa": [5.64, 5.64, 6.4], "longitudinal_sound_speed_km_per_s": 4.25, "transverse_sound_speed_km_per_s": 1.87, "mean_sound_speed_km_per_s": 2.11, "debye_temperature_K": 218, "minimum_lattice_thermal_conductivity_W_per_m_K": 0.54}, "ground_state": {"method": "r²SCAN", "program": "dft", "energy_above_hull_meV_per_atom": 5, "magnetic_order": "none"}, "run_times": {"this_property": ["r²SCAN relaxation in a fixed cell for the elastic constants, 4 runs (8 atoms, 5×5×5 k-mesh): from 19 s (4 steps) to 40 s (8 steps) on 16 vCPUs (AMD EPYC), summing to 1.8 min.", "r²SCAN relaxation in a fixed cell for the elastic constants (8 atoms, 5×5×5 k-mesh, 2 steps): 13 s on 4 vCPUs (AMD EPYC).", "Together these used 29 vCPU-minutes."]}}